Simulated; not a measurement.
{"formula": "BaV(BO3)2", "space_group": "R-3", "property": "relaxed structure and formation energy", "method": {"name": "r²SCAN+U (U = 1 eV on V)", "program": "dft", "known_error": "On oxides and halides with a U in our tests, it missed measured formation enthalpies by 0.03 eV per atom and volumes by 1% on average. Its competing phases and elements may have used any of our builds. Put on one zero, their energies agreed within 0.13 meV per atom in nine of ten, but about one magnetic run in fifty ended in another state."}, "notes": ["A learned potential took the relaxation's first steps, and DFT finished it. No distortion of lower symmetry was looked for, except any that an order of spins or orbitals brings, so the crystal may be unstable against one.", "The hull is built from a list of measured and predicted phases of these elements, in the same method. Most of those were relaxed by a learned potential and then loosely by DFT, which in a few left the potential's cell as it was.", "The energies of the metals with a U, and of O₂, F₂ and Cl₂, each have a shift that is fitted to measured formation enthalpies.", "The formation energy is relative to bcc Ba, V's fitted energy, α-rhombohedral B and O₂'s fitted energy.", "Our list of phases has no other structure of this formula, so none was compared.", "In our tests on six oxides and oxyhalides of Ti or V with one d electron, the gap in r²SCAN with a U was 0.1 to 0.7 eV too narrow in three, but about 0.8 too wide in the three whose measured gaps are only 0.1 to 0.2 eV.", "r²SCAN+U can choose the wrong magnetic order, or give one to a crystal that really has none.", "A U can give moments to a compound with one d electron that really has none, as it does the metal SrVO₃, and VO₂, whose ions really pair."], "caution": "Some of these results are doubtful; see the notes after them.", "structure": {"cell": {"a": 5.019, "c": 16.246}, "sites": [["Ba", "3a", 0, 0, 0], ["V", "3b", 0, 0, 0.5], ["B", "6c", 0, 0, 0.2321], ["O", "18f", 0.0218, 0.4733, 0.9029]], "relaxed_in": "r²SCAN+U (U = 1 eV on V)", "before_relaxation": {"source": "a calculated one from the Alexandria database", "space_group": "R-3", "cell": {"a": 5.061, "c": 16.747}, "sites": [["Ba", "3a", 0, 0, 0], ["V", "3b", 0, 0, 0.5], ["B", "6c", 0, 0, 0.2308], ["O", "18f", 0.0238, 0.464, 0.9018]]}}, "values": {"formation_energy_eV_per_atom": -2.827, "energy_above_hull_meV_per_atom": 41, "band_gap_eV": 1.07, "gap_is_direct": false, "least_direct_gap_eV": 1.23, "density_g_per_cm3": 4.3, "volume_Å3_per_atom": 11.81, "magnetic_order": "ferromagnetic", "kind_of_order_is_decided_in_this_method": false, "net_moment_μB_per_formula_unit": 1.0, "dimensions_of_bonding": 3, "is_polar": false, "nearest_neighbours_Å": {"B–O": 1.37, "V–O": 1.92, "Ba–O": 2.81}, "neighbours": {"Ba": "12 O (6 at 2.81 and 6 at 3.13 Å)", "V": "6 O at 1.92 Å [VO₆ octahedron]", "B": "3 O at 1.37 Å", "O": "1 B at 1.37 Å, 1 V at 1.92 Å (B–O–V 139°) and 2 Ba at 2.81 and 3.13 Å"}, "shortest_distances_of_other_pairs_Å": {"Ba–B": 3.33, "Ba–V": 3.97}, "lowest_mixture_of_other_formulas": [{"formula": "BaB4O7", "space_group": "Pnma", "share_of_atoms": 0.45, "formation_energy_eV_per_atom": -2.893, "structure_is_from": "the Materials Project"}, {"formula": "VBO3", "space_group": "R-3c", "share_of_atoms": 0.25, "formation_energy_eV_per_atom": -2.639, "structure_is_from": "the Materials Project"}, {"formula": "Ba3V2O8", "space_group": "R-3m", "share_of_atoms": 0.163, "formation_energy_eV_per_atom": -3.077, "structure_is_from": "the Materials Project"}, {"formula": "Ba2V2O7", "space_group": "P-1", "share_of_atoms": 0.138, "formation_energy_eV_per_atom": -2.956, "structure_is_from": "the Materials Project"}], "energy_above_that_mixture_meV_per_atom": 41}, "notes_on_the_results": {"notes": ["Through its 12 O, Ba shares edges with 6 Ba, 6 V and 6 B. Through its 6 O, V shares edges with 6 Ba, and corners with 6 B. Through its 3 O, B shares edges with 3 Ba, and corners with 3 V.", "The magnetic order is undecided, since the lowest states are too close to rank with confidence.", "The gap depends on the order: in r²SCAN+U and on the same k-points, another state, with opposed spins and no net moment, has a gap that is 0.09 eV wider.", "Occupations of the d shells' natural orbitals, out of 1 for each spin, with U = 1 eV on V: V, majority 0.98, 0.32 × 2, 0.22 × 2 and minority 0.28 × 2, 0.17 × 2, 0.10.", "The electrons with a U may settle in several states, and this is the lowest that a search found in this cell.", "The band gap is indirect, from a point near k = (0.3, 0.36, 0.08) to the zone-boundary point k = (0, 0.5, 1). Both edges of the gap belong to the majority spin. The least direct gap within one spin lies at the zone-boundary point k = (0, 0.5, 1). Here k is in the reciprocal axes of the conventional cell."]}, "run_times": {"relaxation_and_ground_state": ["The learned potential PET-OMat, first guess at the structure, which DFT may not use (10 atoms): 8 s on 4 vCPUs (Intel Xeon).", "r²SCAN+U single point, 7 runs: from 6 s (10 atoms, 4×4×4 k-mesh, light settings) to 13 s (20 atoms, 32 k-points, spin-polarised, light settings) on 4 vCPUs (AMD EPYC), summing to 59 s.", "r²SCAN+U single point, 7 runs (spin-polarised): from 9 s (20 atoms, 32 k-points, light settings) to 1.7 min (40 atoms, 128 k-points) on 16 vCPUs (AMD EPYC), summing to 2.8 min.", "r²SCAN+U search for the lowest filling of the orbitals, 2 runs (10 atoms, 25 k-points, spin-polarised, light settings): 7 to 27 s each on 4 vCPUs (AMD EPYC).", "r²SCAN+U relaxation (10 atoms, 81 k-points, spin-polarised, 6 steps): 6 s on 16 vCPUs (AMD EPYC).", "r²SCAN+U single point with band energies, 3 runs (10 atoms, 8×8×8 k-mesh, spin-polarised): from 9 s (bands at 91 k-points) to 10 s (bands at 15 k-points) on 16 vCPUs (AMD EPYC), summing to 28 s.", "Together these used 61 vCPU-minutes."]}}